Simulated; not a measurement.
{"series": "The hop of an interstitial As in crystals with a gap, at the charge +3", "what_changes": "the host", "about": "These values are gathered from the members' own records, and the series may have further members that aren't given here. A pair of members is compared in the methods that have both. The methods disagree on it if two put it in opposite orders, each by more than any stated margin, and it's otherwise too close to tell if one is within that margin. Signs are counted likewise. A percentage is null where the mean size is within the margin. Agreement between methods doesn't show that they're right.", "quantities": [{"quantity": "the migration volume, in Å³", "methods_and_checks": ["Plane-wave PAW DFT, from supercells' stresses, with each method on its own lattice. This kind missed its check against measurements. The main methods missed five measured migration volumes, all small, by 93% of their mean size on average. Only one was in a host with a gap, germanium, where r²SCAN has the right sign but over twice the size. No saddle's anisotropy was checked. A migration volume can depend on the supercell's size, mostly in oxides and Ge. In r²SCAN a larger supercell changed 13 of 77 migration volumes by over 10% and 0.5 Å³, with a median of 19% among those. Ten of them were among the 32 in oxides, and two among the five in Ge."], "members": [{"member": "4H-SiC", "note": "The atom that moves most is Si. In its lowest form the added As has taken a site of C, and the lattice nearby has made room for the C that it ousted.", "r²SCAN": -10.5, "HSE06": -10.9, "PBEsol": -10.1}, {"member": "bixbyite In2O3"}, {"member": "bixbyite Y2O3"}, {"member": "crystalline InGaZnO4 with Ga and Zn ordered", "PBEsol": 0.0}, {"member": "monoclinic HfO2"}, {"member": "quartz-type GeO2", "note": "The atom that moves most is Ge."}, {"member": "rhombohedral LaAlO3"}, {"member": "rock-salt MgO"}, {"member": "rutile GeO2", "note": "The atom that moves most is Ge."}, {"member": "rutile SnO2", "note": "The atom that moves most is Sn."}, {"member": "wurtzite GaN", "r²SCAN": 0.5}, {"member": "zircon-type HfSiO4", "note": "The atom that moves most is Si."}, {"member": "zircon-type ZrSiO4"}, {"member": "β-Ga2O3"}]}]}